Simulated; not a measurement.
{"formula": "Ti2SnO6", "space_group": "P-31m", "property": "point defect", "of": {"defect": "interstitial Sn"}, "method": {"name": "r²SCAN supercell at one k-point, searched from several starting structures in PBEsol, corrected for its size, and set against HSE06's band edges", "program": "VASP 6.6.1, with our DFT code for the band edges and the permittivity, and pydefect 0.10.1 for the correction", "known_error": "This sort of defect wasn't checked systematically, but donors' levels deeper than 0.1 eV were 0.4 eV from measured ones on average, and anion vacancies' 0.6 eV; formation energies were 0.5 eV off for Schottky and Frenkel pairs, nearly all in halides, and a like calculation of neutral oxygen vacancies was 0.8 eV off."}, "notes": ["Charges from +4 to 0 were calculated, in a supercell of 72 atoms whose images lie 10.0 Å apart. There, at one mean-value k-point, away from Γ, VASP relaxed 19 defect structures with PBEsol, and then, with r²SCAN, the best at each charge that the defect held. A relaxation stops, often at its first step in the second functional, once it is predicted to gain under 4 meV more in the first or 8 meV in the second, and that gain is counted. One that runs out of steps may have up to 50 meV left. The size correction (after Kumagai and Oba) uses a static permittivity of 18 to 58 by axis.", "The remaining notes are on the crystal's structure and ground state.", "The gap in r²SCAN is typically 20 to 30% too narrow, by our tests."], "caution": "Some of these results are doubtful; see the notes after them.", "values": {"host_band_gap_eV": 3.47, "stable_charges": [4, 3, 2, 1, 0], "further_charges_may_be_stable": true, "transition_levels": [{"charges": "+4/+3", "above_valence_band_eV": 3.35, "below_conduction_band_eV": 0.12, "kind": "shallow donor"}, {"charges": "+3/+2", "above_valence_band_eV": 3.4, "below_conduction_band_eV": 0.07, "kind": "shallow donor"}, {"charges": "+2/+1", "above_valence_band_eV": 3.44, "below_conduction_band_eV": 0.03, "kind": "shallow donor"}, {"charges": "+1/0", "above_valence_band_eV": 3.47, "below_conduction_band_eV": 0.01, "kind": "shallow donor"}], "formation_energy_with_fermi_level_at_valence_band_top_eV": {"+4": -9.21, "+3": -5.85, "+2": -2.45, "+1": 0.99, "0": 4.46}, "formation_energy_with_fermi_level_in_mid_gap_eV": -2.26, "growth_for_these_energies": {"favours_the_defect": "most", "chemical_potentials_from_elements_at_0_K_eV": {"Sn": 0.0}, "in_equilibrium_with": ["the phases into which the crystal would decompose, in its place", "elemental Sn"]}, "opposite_growth": {"chemical_potentials_from_elements_at_0_K_eV": {"Sn": -3.41}, "in_equilibrium_with": ["the phases into which the crystal would decompose, in its place", "O₂ gas at 1000 K and 1 bar", "solid SnO₂ from the Materials Project"], "adds_to_formation_energy_eV": 3.41}}, "structure": {"cell": {"a": 5.012, "c": 4.449}, "sites": [["Ti", "2c", "1/3", "2/3", 0], ["Sn", "1b", 0, 0, 0.5], ["O", "6k", 0.3435, 0, 0.2356]], "relaxed_in": "r²SCAN", "starting_structure": "a calculated one from the Alexandria database"}, "ground_state": {"method": "r²SCAN", "program": "our DFT code", "energy_above_hull_meV_per_atom": 45, "magnetic_order": "none"}, "notes_on_the_results": {"notes": ["Aligned by the mean electrostatic potential, HSE06's valence-band top lies 0.69 eV below r²SCAN's, and its conduction-band bottom 0.39 eV above r²SCAN's, whose gap is 2.39 eV with the supercell's settings. These values leave out spin–orbit coupling, which hardly changes the ground state's gap. Unless it is said below, a deep level stays put while those edges move, so its depth changes by that edge's shift.", "The level (+4/+3) is shallow: no deeper state of its electron was found by a search that began in PBEsol, and a hydrogen-like model with a calculated band mass of 0.87 free-electron masses binds it by roughly 0.12 eV. The level (+3/+2) is shallow: no deeper state of its electron was found by a search that began in PBEsol, and a hydrogen-like model with a calculated band mass of 0.87 free-electron masses binds it by roughly 0.07 eV. The level (+2/+1) is shallow: no deeper state of its electron was found by a search that began in PBEsol, and a hydrogen-like model with a calculated band mass of 0.87 free-electron masses binds it by roughly 0.031 eV. The level (+1/0) is shallow: no deeper state of its electron was found by a search that began in PBEsol, and a hydrogen-like model with a calculated band mass of 0.87 free-electron masses binds it by under 0.01 eV.", "At a charge of +4, it has 6 O at 2.01 Å.", "These energies put the crystal 45 meV per atom above its competing phases of other formulas, so it is taken as level with them, which narrows the chemical potentials' range or fixes them.", "No run was made at a negative charge, since the search stops where PBEsol shows no level of the defect's own for more electrons, so such a state isn't ruled out.", "O₂ is taken as no richer than at 1000 K and 1 bar, and all else is at 0 K. With the Fermi level less than 2.30 eV above the valence-band top its energy is below zero, so it would form until it had pushed the Fermi level back.", "The size correction reaches 2.1 eV, so the energy at a charge of +4 is less sure. Only its likeliest places were calculated, so a lower one may have been missed. Only the nearest neighbours are listed, so longer bonds may be left out. In such a compound of Ti, HSE06's gap may be too wide as well as too narrow, and the levels' depths err with it. The edges' error also passes into the formation energies of charged states, and of those with a shallow or localised carrier."]}, "run_times": {"this_property": ["Our DFT code, r²SCAN single point (9 atoms, 5×5×5 k-mesh): 5 s on 4 vCPUs (Intel Xeon 6975P-C).", "Our DFT code, HSE06 single point with band energies (9 atoms, 5×5×5 k-mesh, bands at 5 k-points): 22 s on 16 vCPUs (AMD EPYC).", "Our DFT code, r²SCAN single point with band energies (9 atoms, 252 k-points, bands at 4 k-points): 5 s on 4 vCPUs (Intel Xeon 6975P-C).", "Our DFT code, r²SCAN DFPT Γ-point phonons, permittivity and Born charges with their ground state (9 atoms, 150 k-points, further k-points of its own for the field's response): 42 s on 4 vCPUs (Intel Xeon 6975P-C).", "pydefect, finite-size charge corrections, 19 runs: 2 to 4 s each on 4 vCPUs, summing to 46 s.", "Its runs, timed or not, include those on the perfect crystal, and any on an element, but not those behind its hull of competing phases."]}}